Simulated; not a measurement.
{"material": "amorphous As₃₂Se₃₉Te₂₉", "nominal_atomic_percent": {"As": 32.0, "Se": 39.0, "Te": 29.0}, "how_its_cells_were_made": "A learned potential (a NEP) cooled 6 melts of about 100 atoms (starting temperature 1200 K) at 0.7 K/ps, under 0.3 GPa, and another, PET-MAD, annealed them. VASP, in r²SCAN+rVV10 without spin, then relaxed each glass's atoms and volume at 0 K. The melts were cooled under a load, which was chosen to bring six trial glasses near their measured densities. So fast a quench leaves more disorder than a real glass has, and the composition may really crystallise or unmix.", "cell": "Number 1 of 6. One cell's values scatter about the glass's.", "atoms_in_the_cell": {"As": 32, "Se": 39, "Te": 29}, "structure": {"method": "A learned potential's quench, last relaxed in r²SCAN+rVV10 by our DFT code.", "cubic_cell_side_angstrom": 14.61, "positions_angstrom": {"As": [[3.36, 5.43, 6.74], [4.66, 11.24, 8.68], [2.48, 0.03, 12.41], [11.81, 3.23, 11.94], [13.87, 14.37, 3.01], [12.46, 1.5, 4.11], [2.29, 9.22, 3.2], [0.38, 5.8, 0.9], [10.99, 9.36, 9.17], [5.87, 2.35, 10.02], [13.86, 10.76, 2.85], [7.26, 12.74, 6.49], [1.28, 6.2, 7.88], [5.34, 10.17, 4.98], [3.26, 9.6, 11.52], [8.54, 2.41, 12.69], [13.85, 14.39, 13.48], [1.28, 2.3, 4.88], [12.17, 12.63, 7.68], [8.45, 13.94, 14.4], [5.81, 1.58, 0.48], [10.57, 6.26, 5.17], [3.05, 3.34, 8.09], [1.11, 11.72, 7.12], [12.04, 2.27, 0.73], [12.08, 7.51, 2.03], [2.42, 11.73, 3.16], [4.78, 3.01, 12.14], [5.78, 3.42, 5.79], [9.24, 2.77, 6.55], [9.89, 4.49, 13.07], [2.21, 10.25, 0.04]], "Se": [[4.21, 12.29, 4.64], [13.87, 12.15, 14.39], [6.82, 1.51, 4.88], [2.43, 12.09, 9.13], [4.07, 9.01, 13.7], [8.11, 3.13, 10.42], [10.53, 4.22, 0.73], [1.6, 11.06, 12.47], [10.62, 1.16, 12.44], [6.47, 3.93, 0.36], [13.71, 2.31, 5.96], [2.55, 2.29, 11.53], [0.35, 14.33, 11.31], [2.67, 1.46, 6.68], [0.28, 9.42, 4.55], [13.41, 3.07, 2.52], [14.3, 8.09, 1.19], [7.56, 4.29, 7.28], [3.51, 12.04, 1.03], [1.35, 0.21, 14.59], [10.94, 14.51, 6.72], [12.75, 6.54, 4.15], [3.45, 8.75, 5.27], [9.2, 7.23, 3.31], [0.2, 9.91, 8.47], [14.35, 13.64, 7.67], [13.47, 3.19, 13.65], [7.64, 0.57, 1.67], [10.3, 3.9, 4.68], [12.92, 12.51, 4.21], [1.33, 5.75, 5.54], [5.86, 4.98, 3.95], [5.13, 11.06, 11.03], [1.58, 6.1, 13.45], [11.65, 9.81, 2.62], [5.81, 9.3, 2.78], [0.8, 3.96, 8.69], [1.35, 0.01, 4.14], [11.8, 12.88, 10.04]], "Te": [[7.85, 10.8, 2.32], [10.18, 6.89, 9.22], [2.47, 3.12, 0.85], [6.44, 0.43, 7.45], [9.31, 8.42, 14.14], [11.02, 3.17, 8.52], [10.32, 12.95, 1.27], [6.7, 11.82, 14.38], [6.78, 6.59, 11.84], [4.38, 5.49, 11.29], [4.05, 1.53, 2.42], [7.84, 4.19, 2.5], [8.49, 10.55, 12.59], [12.3, 7.11, 12.44], [6.94, 7.18, 14.59], [9.22, 13.67, 10.23], [12.61, 9.59, 11.32], [8.19, 11.63, 8.68], [12.81, 8.89, 7.25], [12.28, 5.54, 7.93], [9.42, 13.27, 5.09], [6.96, 8.01, 8.57], [14.51, 5.8, 11.5], [9.26, 9.41, 4.81], [7.39, 7.56, 5.89], [4.27, 8.61, 8.38], [2.79, 5.72, 1.99], [6.11, 14.39, 10.43], [11.45, 11.52, 13.67]]}}, "density": {"method": "The volume that VASP's r²SCAN+rVV10 gave after the learned potential's quench.", "known_error": "It was about 4% under the measured density in 32 chalcogenide glasses and films.", "g_per_cm3": 4.89}, "thermal_conductivity": {"method": "Calculated by the harmonic theory of Allen and Feldman, in r²SCAN+rVV10 without spin, by our plane-wave PAW DFT code. That relaxed the cell's atoms again at its volume, to 0.003 eV/Å, and found its force constants by perturbation theory, at 300 eV and Γ. They were interpolated to 4×4×4 wavevectors, with the long-ranged forces of the Born charges. A mode's diffusivity sums its couplings to the others by the heat flux, and we gave that sum's delta function a Gaussian's standard deviation of 0.33 meV, which is four spacings of the lower half of the modes. The modes have Bose–Einstein statistics, and the structure is frozen at every temperature. Anharmonicity, the long free paths of sound waves, any electrons' heat and a film's interfaces are left out.", "known_error": "It usually reads low, and it failed its check on changes. For about 35 chalcogenide glasses and films at room temperature, it gave a median of about 0.75 of the measured value, and 0.6 to 1.15 for eight in ten. Most bulk selenides read about 0.7, as did Ge₂Sb₂Te₅, the best-measured film, while one laboratory's films and two Te-rich glasses mostly read high. It followed the changes among bulk Ge–Ga–Se glasses, but among like tellurides it did worse than assuming none. Other temperatures are unchecked, and many such glasses soften or crystallise below 600 K.", "at_300_k_w_per_m_k": 0.133, "along_x_y_and_z_at_300_k_w_per_m_k": [0.147, 0.126, 0.125], "by_temperature_w_per_m_k": {"100 K": 0.124, "150 K": 0.129, "200 K": 0.131, "250 K": 0.132, "300 K": 0.133, "400 K": 0.133, "500 K": 0.134, "600 K": 0.134}}, "dielectric_response": {"method": "Perturbation theory in r²SCAN+rVV10 by our DFT code, on one shifted k-point, with the ions' part from the harmonic modes at Γ. One soft mode can dominate that part in a cell.", "known_error": "These weren't checked against measurements, and defect levels in a quenched cell's gap can inflate them. In 99 chalcogenide cells the electronic constant was a median 6% above that of a method in VASP, and the static one 9%. In this cell, the program warned that the k-points may be too few for this response.", "electronic_dielectric_constant": 10.7, "static_dielectric_constant": 15.6, "mean_born_charges_e": {"As": 1.37, "Se": -1.18, "Te": 0.07}}, "run_times": ["r²SCAN+rVV10 relaxation, perturbation theory with a field and Allen–Feldman sums in our DFT code (100 atoms): 1,447 s on 16 vCPUs (AMD EPYC)."]}